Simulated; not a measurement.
{"formula": "Ni2HfSn", "space_group": "Fm-3m", "property": "relaxed structure and ground state", "method": {"name": "LDA", "program": "dft", "in_general": "The crystal is relaxed with density functional theory in a plane-wave PAW code, using LDA, the local density approximation, with spin. DFT starts from a learned potential's guess (PET-MAD or PET-OMat) where that lies near the starting structure, and from the starting structure too where the guess goes far. A few collinear magnetic orders are tried wherever a moment survives, and the relaxation keeps the starting symmetry unless such an order lowers it. All this is at 0 K, for perfectly ordered crystals, without zero-point energy, spin–orbit coupling, a Hubbard U or long-range dispersion forces.", "caveats": ["Its PAW files were made for PBE, and in tests two programs' LDA formation energies typically differed by 0.01 eV per atom, and by 0.02 in oxides."]}, "values": {"volume_Å3_per_atom": 14.44, "density_g_per_cm3": 11.91, "formation_energy_eV_per_atom": -0.546, "band_gap_eV": 0.0, "magnetic_order": "none"}, "structure": {"cell": {"a": 6.137}, "sites": [["Ni", "8c", 0.25, 0.25, 0.25], ["Hf", "4a", 0, 0, 0], ["Sn", "4b", 0.5, 0.5, 0.5]], "relaxed_in": "LDA", "starting_structure": "a measured one from the Crystallography Open Database", "before_relaxation": {"space_group": "Fm-3m", "cell": {"a": 6.24}, "sites": [["Ni", "8c", 0.25, 0.25, 0.25], ["Hf", "4a", 0, 0, 0], ["Sn", "4b", 0.5, 0.5, 0.5]]}}, "measured": ["Measured at an unlisted temperature: a = 6.240 Å (Journal of Magnetism and Magnetic Materials 30, 374, 1983; COD 1523151). The relaxed volume is 4.9% smaller."], "notes_on_the_results": {"notes": ["Relaxed Ni₂HfSn: space group Fm-3m, 4 atoms in the primitive cell, 14.44 Å³ per atom, 11.91 g/cm³", "Neighbours: Ni has 4 Sn at 2.66 Å, 4 Hf at 2.66 Å and 6 Ni at 3.07 Å. Hf has 8 Ni at 2.66 Å and 6 Sn at 3.07 Å. Sn has 8 Ni at 2.66 Å and 6 Hf at 3.07 Å.", "Formation energy: −0.546 eV per atom, from ferromagnetic fcc Ni (space group Fm-3m), hcp Hf (space group P6_3/mmc) and white Sn (space group I4_1/amd; LDA puts this form 18 meV per atom lower than grey Sn).", "Magnetism: no moments. No lower state came from starting with parallel spins.", "Band gap (LDA): none, so it is a metal. The density of states at the Fermi level, averaged over about 0.1 eV, is 0.48 per eV per atom."]}, "run_times": {"this_calculation": ["LDA single point, 4 runs (4 atoms): from 3 s (6×6×6 k-mesh, spin-polarised) to 5 s (8×8×8 k-mesh, spin-polarised, light settings) on 4 vCPUs (Intel Xeon), summing to 15 s.", "LDA relaxation, 2 runs (4 atoms, 4 steps): 6 s (9×9×9 k-mesh) and 11 s (15×15×15 k-mesh) on 4 vCPUs (Intel Xeon).", "LDA single point with band energies (4 atoms, 9×9×9 k-mesh, bands at 132 k-points): 5 s on 4 vCPUs (Intel Xeon).", "Together these used 2.5 vCPU-minutes."]}}